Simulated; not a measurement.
{"formula": "Li2Mg6Au", "space_group": "P-3m1", "property": "Mössbauer parameters", "of": {"nucleus": "197Au"}, "method": {"name": "r²SCAN", "program": "dft", "known_error": "Those of linear gold(I) were 11 to 38% too small, and those of square-planar gold(III) up to 1.9 mm/s off, most of all where the measured one is near zero."}, "notes": ["Spin–orbit coupling is left out, which can move the gradients at and beside Au. In our tests it moved some heavy elements' by next to nothing, and Bi's in Bi₂Se₃ by over half.", "The line was fitted to shifts from −1.47 to +2.45 mm/s, so one outside that range may be further off."], "values": {"sites": {"Au": {"isomer_shift_mm_per_s": null, "quadrupole_splitting_mm_per_s": 0.31, "Vzz_1e21_V_per_m2": 2.91, "asymmetry": 0, "Vzz_axis": "along c (towards a neighbouring Mg)"}}}, "structure": {"cell": {"a": 4.796, "c": 8.835}, "sites": [["Li", "2d", "1/3", "2/3", 0.2188], ["Mg", "2c", 0, 0, 0.3128], ["Mg", "2d", "1/3", "2/3", 0.5501], ["Mg", "2d", "1/3", "2/3", 0.9031], ["Au", "1a", 0, 0, 0]], "relaxed_in": "r²SCAN", "starting_structure": "a calculated one from the Alexandria database"}, "ground_state": {"method": "r²SCAN", "program": "dft", "energy_above_hull_meV_per_atom": 20, "magnetic_order": "none"}, "notes_on_the_results": {"notes": ["The parameters are for atoms at rest. Velocities are for the γ ray of 77.3 keV. The splitting has the sign of eQVzz, for the ground level's tabulated quadrupole moment Q of +547 mb (Stone, IAEA, INDC(NDS)-0833, 2021).", "At Au the isomer shift comes out as +4.23 mm/s.", "At Au, a coarser mesh of k-points changes the quadrupole splitting by 0.02 mm/s.", "By Löwdin's projections in the DFT code, Au's d orbitals hold 9.82 electrons, and dxy + dx²−y² − (dxz + dyz)/2 − dz² is 0.00, with z along the axis of Vzz. These counts move charge from anions to cations, so they compare only between sites with like neighbours, and to about 0.03 electron. A positive imbalance makes Vzz more positive, but uneven p orbitals, which aren't counted, often outweigh it.", "The isomer shift is against a source in Pt, from the density at the nucleus by a straight line that is fitted to the measured shifts of 12 sites. It misses those by nearly a fifth of their range, so the shift isn't given as a value."]}, "run_times": {"this_property": ["r²SCAN single point with electric field gradients (9 atoms, 2,890 k-points): 2.4 min on 4 vCPUs (Intel Xeon).", "r²SCAN single point with electric field gradients on a coarser k-mesh as a check (9 atoms, 1,352 k-points): 70 s on 4 vCPUs (Intel Xeon).", "r²SCAN single point (9 atoms, 576 k-points): 21 s on 4 vCPUs (Intel Xeon).", "Together these used 16 vCPU-minutes."]}}